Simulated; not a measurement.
{"formula": "InTi4N2S", "space_group": "P-6m2", "property": "electron–phonon coupling and superconductivity", "method": {"name": "Harmonic phonons and their coupling to the electrons by linear response in r²SCAN, without spin–orbit coupling, and then the isotropic Eliashberg equations, with an assumed μ* of 0.13, the conventional value (arXiv:cond-mat/9604124), which we take at the phonons' root mean square energy", "program": "dft", "known_error": "In our tests on 39 superconductors it gave 0.3 to 5.5 times the measured transition temperature, and typically 1.3 times, on 20 its λ was typically 1.5 times the value inferred from experiment, and a few metals that hardly superconduct, or don't, got transitions of up to 12 K."}, "notes": ["The mesh of phonons stands for a supercell 12 Å wide. The electrons' smearing of 0.4 eV, with which the phonons were calculated, can hide a weak charge-density wave. For the sums over the Fermi surface, the phonons and their coupling were interpolated onto a much denser mesh.", "Spin fluctuations are left out, and if they are strong here they would lower the transition, or remove it.", "Our own script gets the gap at 0 K, which is Δ and not 2Δ, from the isotropic transition by Mitrović's fit, the coherence length from that gap, and the penetration depth from λ and the plasma energy, as means over directions for a crystal without defects."], "caution": "Some of these results are doubtful; see the notes after them.", "values": {"electron_phonon_coupling_lambda": 0.42, "lambda_by_the_element_that_moves": {"In": 0.04, "Ti": 0.27, "N": 0.07, "S": 0.04}, "three_lowest_branches_share_of_lambda_percent": 10, "most_strongly_coupled_share_of_the_zone_that_gives_half_of_lambda_percent": 41, "superconducting_temperature_K": 0.83, "superconducting_temperature_at_other_mu_star_K": {"0.10": 1.8, "0.16": 0.3}, "superconducting_temperature_anisotropic_K": 0.88, "superconducting_temperature_by_mcmillans_formula_K": 0.96, "superconducting_temperature_by_allen_and_dynes_formula_K": 0.97, "superconducting_gap_meV": 0.13, "london_penetration_depth_nm": 65, "coherence_length_nm": 420, "sommerfeld_coefficient_with_phonon_enhancement_mJ_per_K2_per_mol_of_formula_units": 14, "states_of_both_spins_at_fermi_level_per_eV_per_atom": 0.51, "plasma_energy_eV": 3.6, "root_mean_square_fermi_speed_1e6_m_per_s": 0.36, "coupling_weighted_logarithmic_mean_phonon_energy_meV": 31, "coupling_weighted_root_mean_square_phonon_energy_meV": 38, "lambda_times_mean_square_phonon_energy_meV2": 610, "phonon_energy_below_which_half_of_lambda_lies_meV": 31, "highest_phonon_energy_meV": 71}, "structure": {"cell": {"a": 3.133, "c": 12.464}, "sites": [["In", "1a", 0, 0, 0], ["Ti", "2g", 0, 0, 0.3649], ["Ti", "2h", "1/3", "2/3", 0.1912], ["N", "2i", "2/3", "1/3", 0.274], ["S", "1d", "1/3", "2/3", 0.5]], "relaxed_in": "r²SCAN", "starting_structure": "a calculated one from the Open Quantum Materials Database"}, "ground_state": {"method": "r²SCAN", "program": "dft", "energy_above_hull_meV_per_atom": 25, "magnetic_order": "none"}, "notes_on_the_results": {"notes": ["The anisotropic transition temperature is from equations that let the gap vary over the Fermi surface, and follow the density of states away from the Fermi level. At a quarter of that temperature, the middle 90% of the states at the Fermi level have gaps of 0.100 to 0.157 meV, a spread of 43% of their mean. With a transition under 1 K, that spread is unsure, and isn't among the values.", "With an eighth of the points on the mesh for the Fermi surface, λ comes out within 1%, and the transition within 0.1 K. The full mesh's density of states is within 3% of the converged one. The phonons' own mesh wasn't refined. At q = (0, 0, 0.5) and q = (0.5, 0, 0.5) in the reciprocal axes of the cell that is given, where a distortion would double the primitive cell, the phonons are merely interpolated, so an instability there could be missed."]}, "run_times": {"this_property": ["r²SCAN single point, 2 runs (8 atoms): 9 s (128 k-points) and 34 s (1,024 k-points) on 4 vCPUs (Intel Xeon).", "r²SCAN relaxation (8 atoms, 432 k-points, 4 steps): 32 s on 4 vCPUs (Intel Xeon).", "r²SCAN DFPT electron–phonon coupling with its ground state, Boltzmann resistivity and Eliashberg equations (8 atoms, 432 k-points, 16-point q-mesh, 8,192-point fine k- and q-mesh): 11 min on 60 vCPUs (Intel Xeon).", "Together these used 11 vCPU-hours."]}}